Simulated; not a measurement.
{"formula": "NiRuAl2", "space_group": "P4/mmm", "property": "plasma frequency and Fermi velocity", "method": {"name": "r²SCAN", "program": "The DFT code and BoltzTraP2 26.3.1", "known_error": "In our tests on 28 metals, its plasma frequencies missed the measured ones by 13% in the median and were mostly too high, most of all in the magnets Fe and FeSn, at 1.7 and 2.6 times the measured."}, "notes": ["BoltzTraP2 interpolated the bands from 360 irreducible k-points. The sums over the Fermi surface are at 300 K, without spin–orbit coupling. The plasma frequency is Drude's, unscreened. All electrons are taken to have one mean free path λ, which isn't calculated. Correlations that make electrons heavier are left out."], "caution": "The crystal's structure or ground state is in some doubt; see the notes after the results.", "structure": {"cell": {"a": 4.074, "c": 3.012}, "sites": [["Ni", "1a", 0, 0, 0], ["Ru", "1c", 0.5, 0.5, 0], ["Al", "2e", 0, 0.5, 0.5]], "relaxed_in": "r²SCAN", "starting_structure": "a calculated one from the Open Quantum Materials Database"}, "values": {"plasma_frequency_eV": 4.86, "rms_fermi_velocity_1e5_m_per_s": 7.89, "resistivity_times_mean_free_path_1e-16_ohm_m2": 17.3}, "ground_state": {"method": "r²SCAN", "program": "dft", "energy_above_hull_meV_per_atom": 0, "magnetic_order": "none"}, "notes_on_the_results": {"notes": ["On their own k-mesh, these sums have 0.18 states per eV and atom at the Fermi level.", "The resistivity times λ is 17.6 × 10⁻¹⁶ Ω m² in the ab plane and 16.6 along c, with a harmonic mean of 17.3.", "The remaining notes are on the crystal's structure and ground state.", "Learned potentials relaxed some other structures of this formula and put them higher, and DFT didn't calculate them, so one may still be lower."]}, "run_times": {"this_property": ["r²SCAN single point with band energies, 3 runs (4 atoms, 882 k-points): from 8 s (bands at 320 k-points) to 11 s (bands at 360 k-points) on 4 vCPUs (AMD EPYC), summing to 29 s.", "BoltzTraP2, band interpolation and Boltzmann transport, 2 runs (4 atoms, 4 bands): 10 s (360 irreducible k-points) and 12 s (150 irreducible k-points) on 4 vCPUs (Intel Xeon).", "Together these used 3.4 vCPU-minutes."]}}